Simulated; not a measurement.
{"material": "amorphous Zr₇₂Lu₁₅Si₁₃ oxide", "family": "amorphous high-κ oxides", "design": {"base": "Zr", "second": "Si", "second_percent": 13, "third": "Lu", "third_percent": 15, "fourth": null, "fourth_percent": 0, "nitrogen": 0}, "nominal_atomic_percent": {"Lu": 5.13, "O": 65.81, "Si": 4.44, "Zr": 24.62}, "method": "One cell of this glass, which learned potentials quenched from the melt and DFT then relaxed. One cell's values scatter about the glass's. Springs kept the hot anions from pairing. So fast a quench leaves more disorder than a real glass has, and the composition may really crystallise or unmix. VASP then calculated the cells in r²SCAN+rVV10 at one k-point, without spin. A cell counts as relaxed if no force is over 0.15 eV/Å. A learned potential proposes how the ions follow a strain or a field, and directions in which it slides are pinned. That can leave one cell's modulus a fifth too high. The moduli are Voigt's averages, an upper bound. Neighbours are counted within 1.32 times the cation's usual distance to its three nearest anions, and their means are over the cations. The mean bond length averages each kind of bond's median. The formation energy is from the elements' crystals and molecules, whose runs had their own cutoff and k-meshes, with no correction. The electrons' responses are plain r²SCAN's. The spectrum is of independent electrons on a finer mesh, with the empty bands raised by HSE06's shift. Tauc's line is fitted where α is 30,000 to 200,000 per cm, and no gap is given where it ends well below the cells' lowest transitions. The index is at 633 nm, from ε∞ in a finite field, with that spectrum's dispersion.", "check_against_measurements": {"summary": "Against measurements on dense films and bulk glasses of oxides and oxynitrides, this method's mean error, and its root-mean-square error in a change, were: density 1% low and 5% (45 cases); Young's modulus 18% low and 21% (29 cases); index 1% high and 3% (34 cases); dielectric constant κ 3% low and 37% (76 cases); Tauc gap 13% low and 23% (31 cases, and 1 with no value). Over amorphous materials of all sorts, they were 1% high and 2% for 50 bond lengths, and 1% high and 13% for 53 coordination numbers. No formation energy or thermal conductivity was compared.", "properties": {"density": {"bar": "met", "least_change_taken_as_resolved": "12%"}, "Young's modulus": {"bar": "missed, with an error in a change of 21% (23% among films), against a bar of 11% and 64% for predicting no change", "least_change_taken_as_resolved": "26%"}, "refractive index": {"bar": "missed, with an error in a change of 4.1% among films, against a bar of 3.5% and 19% for predicting no change", "least_change_taken_as_resolved": "7%"}, "dielectric constant κ": {"bar": "missed, with an error in a change of 37% (45% among films), against a bar of 15% and 90% for predicting no change", "least_change_taken_as_resolved": "57%"}, "Tauc gap": {"bar": "missed, with an error in a change of 23%, against a bar of 9% and 39% for predicting no change", "least_change_taken_as_resolved": "26%"}, "mean bond length": {"bar": "missed, with an error in a change of 2.7% among films, against a bar of 2% and 22% for predicting no change", "least_change_taken_as_resolved": "4%"}, "mean coordination number": {"bar": "missed, with an error in a change of 13% (15% among films), against a bar of 10% and 69% for predicting no change", "least_change_taken_as_resolved": "17%"}}}, "known_limit": "In the comparison with measurements, five of nine films with much La or Zr had a calculated κ of 1.6 to 1.8 times the measured one, though two of LaLuO₃ had a third too little. So a rise in κ that comes from adding either may not be real.", "atoms_in_the_cell": {"Lu": 6, "O": 65, "Si": 4, "Zr": 24}, "density_g_per_cm3": 5.971, "youngs_modulus_gpa": 111.869, "mean_coordination": 6.265, "mean_bond_length_angstrom": 2.126, "formation_energy_ev_per_atom": -3.586, "bulk_modulus_gpa": 105.544, "shear_modulus_gpa": 42.267, "failures": [], "structure_from_the_learned_potential": {"cubic_cell_side_angstrom": 10.72, "positions_angstrom": {"Lu": [[6.421, 6.482, 0.163], [2.246, 4.575, 9.56], [9.032, 0.52, 0.376], [6.901, 2.836, 1.235], [6.25, 0.337, 4.078], [2.151, 1.59, 5.759]], "O": [[3.517, 2.412, 4.11], [2.344, 7.626, 9.285], [9.826, 0.781, 9.181], [5.524, 10.685, 6.114], [6.833, 9.921, 8.483], [4.009, 2.494, 6.635], [4.23, 10.406, 3.453], [5.713, 1.98, 2.803], [5.058, 9.013, 0.22], [2.223, 6.054, 3.359], [10.513, 9.435, 0.206], [2.789, 9.917, 5.791], [9.757, 4.069, 6.797], [0.946, 8.469, 7.245], [8.722, 7.281, 6.035], [6.908, 0.726, 0.503], [6.349, 4.339, 10.526], [3.122, 7.896, 0.738], [5.414, 6.905, 2.058], [4.308, 7.844, 4.312], [7.219, 6.324, 8.715], [8.455, 2.681, 10.424], [6.677, 2.172, 5.42], [9.684, 4.996, 4.51], [8.834, 3.039, 2.13], [0.464, 4.225, 2.09], [1.691, 0.01, 9.229], [9.083, 9.886, 7.191], [4.708, 5.332, 5.675], [4.089, 9.431, 8.772], [7.817, 8.256, 0.773], [8.957, 9.96, 2.442], [6.744, 4.398, 7.067], [3.066, 2.483, 9.244], [1.455, 5.724, 7.781], [9.399, 2.062, 4.729], [7.955, 10.587, 5.213], [2.337, 2.498, 1.735], [4.189, 1.108, 0.332], [2.795, 5.059, 0.894], [5.626, 1.816, 8.591], [4.297, 4.392, 8.44], [0.038, 1.155, 1.435], [4.626, 4.599, 3.228], [6.907, 4.652, 4.35], [10.565, 7.589, 2.128], [8.297, 2.305, 7.571], [2.305, 10.597, 1.466], [3.234, 7.377, 6.781], [4.772, 6.9, 9.443], [1.361, 3.141, 7.182], [0.798, 6.676, 5.348], [2.167, 8.584, 2.92], [5.983, 7.782, 6.773], [1.294, 3.419, 4.486], [6.358, 9.444, 2.659], [9.488, 8.037, 9.0], [0.754, 0.677, 3.908], [0.439, 5.978, 10.719], [8.543, 5.725, 0.64], [9.528, 4.432, 9.126], [7.89, 7.511, 3.365], [0.708, 3.018, 10.042], [0.039, 8.98, 4.421], [0.33, 0.784, 6.797]], "Si": [[4.301, 2.749, 8.226], [1.905, 7.285, 7.77], [7.793, 8.789, 2.327], [3.835, 8.174, 9.935]], "Zr": [[0.543, 9.855, 2.3], [7.962, 8.084, 7.628], [2.639, 4.158, 2.848], [10.578, 2.508, 3.091], [9.682, 7.003, 4.334], [0.669, 4.726, 5.954], [2.141, 8.155, 4.902], [0.043, 9.787, 8.615], [5.122, 3.414, 4.965], [1.972, 1.302, 10.643], [5.381, 5.94, 7.546], [4.311, 8.698, 2.315], [9.959, 10.702, 5.309], [1.716, 6.686, 1.55], [8.246, 3.628, 5.519], [10.39, 2.554, 8.202], [7.281, 0.605, 7.057], [5.551, 0.055, 9.984], [3.794, 1.244, 2.351], [9.869, 4.157, 0.497], [7.623, 4.014, 8.919], [9.675, 7.407, 0.189], [4.431, 9.204, 6.794], [5.639, 6.251, 3.94]]}}, "structure_relaxed_by_dft": {"cubic_cell_side_angstrom": 10.689, "positions_angstrom": {"Lu": [[6.366, 6.477, 0.136], [2.212, 4.579, 9.519], [8.988, 0.513, 0.38], [6.859, 2.865, 1.27], [6.248, 0.322, 4.069], [2.171, 1.587, 5.755]], "O": [[3.534, 2.425, 4.118], [2.252, 7.72, 9.225], [9.815, 0.77, 9.153], [5.54, 10.667, 6.118], [6.839, 9.916, 8.507], [4.039, 2.488, 6.623], [4.204, 10.367, 3.481], [5.687, 1.978, 2.826], [4.986, 9.008, 0.217], [2.252, 6.018, 3.397], [10.478, 9.37, 0.192], [2.783, 9.913, 5.769], [9.731, 4.066, 6.78], [0.922, 8.482, 7.134], [8.693, 7.254, 5.992], [6.857, 0.734, 0.548], [6.29, 4.334, 10.481], [3.06, 7.838, 0.712], [5.36, 6.901, 2.036], [4.304, 7.852, 4.321], [7.18, 6.303, 8.676], [8.409, 2.672, 10.403], [6.714, 2.153, 5.396], [9.671, 4.972, 4.482], [8.848, 2.999, 2.133], [0.47, 4.284, 2.103], [1.717, 10.669, 9.249], [9.061, 9.864, 7.182], [4.697, 5.337, 5.633], [4.084, 9.426, 8.716], [7.783, 8.218, 0.738], [8.921, 9.9, 2.419], [6.694, 4.37, 7.021], [3.049, 2.463, 9.214], [1.418, 5.744, 7.756], [9.439, 2.045, 4.72], [7.969, 10.527, 5.189], [2.207, 2.436, 1.844], [4.161, 1.167, 0.368], [2.803, 4.996, 0.913], [5.631, 1.854, 8.607], [4.258, 4.401, 8.408], [0.049, 1.104, 1.422], [4.666, 4.584, 3.202], [6.915, 4.654, 4.332], [10.507, 7.52, 2.127], [8.278, 2.306, 7.567], [2.339, 10.524, 1.471], [3.216, 7.36, 6.758], [4.686, 6.888, 9.393], [1.374, 3.162, 7.202], [0.786, 6.66, 5.317], [2.145, 8.514, 2.892], [5.977, 7.762, 6.736], [1.313, 3.405, 4.495], [6.316, 9.411, 2.618], [9.505, 7.967, 8.929], [0.8, 0.653, 3.891], [0.457, 5.943, 10.665], [8.504, 5.692, 0.621], [9.507, 4.406, 9.095], [7.826, 7.464, 3.338], [0.699, 3.003, 10.048], [0.041, 8.946, 4.381], [0.351, 0.788, 6.803]], "Si": [[4.296, 2.757, 8.217], [1.862, 7.303, 7.717], [7.745, 8.745, 2.295], [3.769, 8.183, 9.888]], "Zr": [[0.541, 9.806, 2.295], [7.952, 8.058, 7.592], [2.68, 4.14, 2.868], [10.625, 2.494, 3.058], [9.647, 6.971, 4.279], [0.674, 4.723, 5.938], [2.123, 8.137, 4.888], [0.076, 9.747, 8.609], [5.161, 3.42, 4.96], [1.976, 1.305, 10.635], [5.346, 5.931, 7.507], [4.255, 8.684, 2.284], [9.964, 10.67, 5.302], [1.69, 6.613, 1.582], [8.254, 3.611, 5.477], [10.364, 2.552, 8.19], [7.306, 0.595, 7.047], [5.523, 0.092, 9.966], [3.754, 1.229, 2.388], [9.84, 4.138, 0.502], [7.587, 4.0, 8.89], [9.654, 7.367, 0.156], [4.425, 9.185, 6.739], [5.641, 6.271, 3.919]]}}, "run_times": ["melt and quench on the learned potential PET-MAD-S 1.6 (with VASP's single points, to correct its pressure), 6 runs (97 to 102 atoms): 4,514 to 10,082 s each on 4 vCPUs (AMD EPYC, Intel Xeon).", "r²SCAN+rVV10 relaxation in VASP, 6 runs (97 to 102 atoms): 947 to 2,059 s each on 16 vCPUs (AMD EPYC, Intel Xeon).", "r²SCAN response to a field in VASP, 4 runs (97 to 102 atoms): 1,706 to 4,691 s each on 16 vCPUs (AMD EPYC, Intel Xeon).", "r²SCAN+rVV10 force constants in VASP, 4 runs (97 to 102 atoms): 717 to 924 s each on 16 vCPUs (AMD EPYC).", "r²SCAN+rVV10 elastic constants in VASP, 6 runs (97 to 102 atoms): 918 to 2,754 s each on 16 vCPUs (AMD EPYC, Intel Xeon).", "HSE06 levels in VASP, 4 runs (97 to 102 atoms): 320 to 583 s each on 16 vCPUs (AMD EPYC).", "r²SCAN optical spectrum in VASP, 4 runs (97 to 102 atoms): 659 to 1,266 s each on 16 vCPUs (AMD EPYC, Intel Xeon)."]}